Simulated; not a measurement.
{"formula": "BiMo2O7(O3)", "space_group": "P2_1/m", "property": "lattice thermal conductivity", "of": {"temperature_K": 300}, "method": {"name": "harmonic phonons by finite displacements in r²SCAN+rVV10", "program": "Our DFT code for the forces and phonopy 4.13 for the interpolation, with our own scripts for the force constants and sums", "known_error": "In our tests of r²SCAN, 11 of 136 crystals with a measured structure had an imaginary mode, and in 7 crystals whose lowest mode was at 20i to 73i cm⁻¹, VASP's lay within 9 cm⁻¹ of it."}, "notes": ["Wavevectors q are in the reciprocal axes of the conventional cell.", "The vibrations are calculated without spin–orbit coupling, which can shift them with such heavy atoms.", "The remaining notes are on the crystal's structure and ground state.", "r²SCAN+rVV10 can choose the wrong magnetic order, or give one to a crystal that really has none."], "caution": "Some of these results are doubtful; see the notes after them.", "values": {"conductivity_W_per_m_K": null}, "structure": {"cell": {"a": 5.701, "b": 11.502, "c": 6.155, "beta": 115.14}, "sites": [["Bi", "2e", 0.2461, 0.25, 0.1433], ["Mo", "4f", 0.4087, 0.596, 0.2952], ["O", "2e", 0.5148, 0.25, 0.5536], ["O", "2e", 0.9468, 0.25, 0.4288], ["O", "4f", 0.0144, 0.154, 0.3453], ["O", "4f", 0.079, 0.6168, 0.1369], ["O", "4f", 0.4479, 0.0662, 0.3382], ["O", "4f", 0.4498, 0.1243, 0.8942]], "relaxed_in": "r²SCAN+rVV10", "starting_structure": "a calculated one from the Alexandria database"}, "ground_state": {"method": "r²SCAN+rVV10", "program": "our DFT code", "energy_above_hull_meV_per_atom": 133, "magnetic_order": "ferromagnetic", "kind_of_order_is_decided_in_this_method": false}, "notes_on_the_results": {"notes": ["No conductivity was calculated, since the Boltzmann equation needs every phonon to be real.", "There are imaginary modes at 7 of the 8 wavevectors that were calculated. The lowest calculated mode is 46i cm⁻¹ at q = (0, 0, 1/2). It has 94% of its kinetic energy on O. O moves furthest. So the crystal would distort at 0 K, unless zero-point motion prevents it. Heat can make such a structure stable, which harmonic phonons can't show.", "The remaining notes are on the crystal's structure and ground state.", "The magnetic order is undecided, since the lowest states are too close to rank with confidence.", "Where a spin is spread over several atoms, as here, the gap in r²SCAN+rVV10 was typically about half of HSE06's in our tests."]}, "run_times": {"this_property": ["Our DFT code, r²SCAN+rVV10 single point, 186 runs (spin-polarised): from 24 s (26 atoms, 64 k-points) to 2.1 min (52 atoms, 32 k-points) on 16 vCPUs (AMD EPYC), summing to 3.3 h.", "Our DFT code, PBEsol+U single point (26 atoms, 24 k-points, spin-polarised): 28 s on 4 vCPUs (AMD EPYC).", "Our DFT code, PBEsol+U single point (26 atoms, 128 k-points, spin-polarised): 24 s on 16 vCPUs (AMD EPYC).", "Our DFT code, PBEsol+U relaxation, 2 runs (26 atoms, spin-polarised): 26 s (126 k-points, 2 steps) and 42 s (60 k-points, 11 steps) on 16 vCPUs (AMD EPYC).", "Our DFT code, PBEsol+U single point with band energies, 4 runs (26 atoms, 126 k-points, spin-polarised): from 21 s (bands at 10 k-points) to 52 s (bands at 134 k-points) on 16 vCPUs (AMD EPYC), summing to 2.1 min.", "Our DFT code, PBEsol+U DFPT permittivity and Born charges with their ground state (26 atoms, 48 k-points, further k-points of its own for the field's response, spin-polarised): 1.7 min on 16 vCPUs (AMD EPYC).", "phonopy, phonon spectrum and thermal properties from given force constants (26 atoms): 19 s on 4 vCPUs (Intel Xeon).", "phonopy, phonon density of states from given force constants (26 atoms): 5 s on 4 vCPUs (Intel Xeon).", "Together these used 54 vCPU-hours."]}}